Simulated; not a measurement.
{"film": "amorphous In–Ga–Zn oxide (In:Ga:Zn = 5:1:6)", "defect": "one added H", "method": "Plane-wave PAW DFT in VASP 6.6.1, with the potentials In_d, Ga_d_GW, Zn, O and H, at 450 eV, in a periodic amorphous cell of about 72 metal atoms, made self-consistent at the one k-point (¼, ¼, ¼). Each run begins with a rough one in PBEsol, which in a charged cell gives a BRMIX warning, as it starts from neutral atoms. Every run is a single point at a structure that r²SCAN relaxed in our DFT code, in a cell that a learned potential had quenched. A defect's structure is a minimum from a search about one site. It needn't be the lowest there, nor its charge the stable one. The cell has one defect for about 100 O, and a uniform background cancels any charge. Its O are matched to the perfect film's by the least movement, which also names any vacant site, and a distance from the defect is from the nearest of that site and its H. r²SCAN and LAK are meta-GGAs, and HSE06 is a screened hybrid. A shift is a core electron's binding energy, as XPS sees it, less its element's mean in the perfect cell. An initial-state shift has no hole, and is that of the depth of r²SCAN's 1s level, for the metals too. A shift with the hole comes from the cost in total energy of taking an electron from one atom's O 1s, In 3d, Ga 2p or Zn 2p shell and out of the cell, while the valence electrons relax, without spin, and the atoms and the other core electrons are held. That cost less the 1s level's depth is set against its mean over eight O, or two atoms of that metal, drawn at random from the perfect cell, and the difference is added to the initial-state shift. A defect's cell is aligned with the perfect one on the levels of the half of the atoms that lie furthest from the defect. The atoms described are any hydroxyl's O, the nearest metal to any H on metal and, where electrons are trapped, the nearby metal or pair of metals whose spheres gain most s electrons in r²SCAN. Beside an H, those must also match the metals that hold the electrons in our DFT code. If that leaves no O or no metal, the most changed one is added, which is that within 4 Å whose 1s level the defect moves most, up or down. In, Ga and Zn count as bonded to O within 2.65, 2.35 and 2.5 Å, and to H within 2.45, 2.2 and 2.25, and H to O within 1.3.", "film's_making": "The film is modelled by 7 cubic, periodic and stoichiometric cells of 162 atoms, with no surface and no hydrogen of their own. A learned potential cooled each from a melt, at 10 K/ps from 1,900 to 700 K, at no pressure. 1 more of this film's cells was dropped for beginning to crystallise. r²SCAN relaxed the cells to zero pressure, though a cube keeps a shear stress of about 1 GPa, and aged them: it put a vacancy (neutral, and +2) or a proton at each O, or a hydride beside each metal atom, relaxed, undid that and relaxed again, and kept any form that was over 0.04 eV lower with no O–O or metal–metal bond. A wider search can still find lower ones. A sputtered or ALD film isn't made so, and its structure may differ.", "known_errors": "An initial-state shift can have the wrong sign beside a defect: in our first 450 or so defects, r²SCAN's hole added 0.4 to 1.0 eV at a hydroxyl, and took 0.3 to 1.0 eV from a metal with trapped electrons, 0.2 ± 0.1 from a hydride's metal and 0.1 ± 0.2 from an O beside a vacancy. Beside a charged defect that was alone, with no free carriers, the shifts would be roughly 0.2 eV higher for each positive charge and lower for each negative one, which can be 100% of them, and that isn't added. The few drawn atoms leave the zero of the shifts with a hole unsure by about 0.04 eV, or 8% of a shift of 0.5 eV. In five defects' cells, a cutoff of 600 eV or four k-points moved r²SCAN's shifts by at most 0.01 eV, or 2% of their mean size. Between gases, such shifts were within about 5% of those of PySCF with all electrons, though each metal had only two or three gases. No larger cell was tried, and no second code has repeated a film.", "lab_check": "Against hydroxyls' measured O 1s shifts in eight crystalline hydroxides and oxyhydroxides, r²SCAN's were 14% (0.16 eV) off on average, mostly too small, which passes our bar of 25%. LAK's and HSE06's were 12% off. In amorphous InGaZnO₄, ZnGa₂O₄ and ZnAl₂O₄, seven separations of O 1s from a metal's line, less the same in that metal's own oxide, were 92% (0.23 eV) off in r²SCAN, which misses that bar, though the sources themselves scatter by 0.1 to 0.3 eV. The shifts of metal–metal bonds in GaSe and InSe had the right sign and were 33% too small, but are too few for a test. No shift at a vacancy or a hydride was checked.", "series": "XPS shifts: added H atoms in amorphous In–Ga–Zn oxide (In:Ga:Zn = 5:1:6)", "cell": {"name": "cell 3, site 131", "atoms_with_no_defect": "In30 Ga6 Zn36 O90", "side_Å": 12.78, "film's_density_g/cm³": 6.14}, "charge": "−1", "hydrogen_is": "a hydroxyl", "atoms_within_4_Å_of_the_defect_or_described_below,_by_their_numbers_in_this_cell,_xyz_in_Å": "H 162: 0.00 0.00 0.00; O 90: 0.74 -0.52 0.38; O 151: -1.53 1.03 0.29; Zn 69: 1.10 1.01 1.74; Zn 44: -0.61 -2.17 0.70; O 145: -1.37 -1.61 -1.19; Zn 58: 2.70 -0.33 -0.45; Zn 51: 0.81 1.28 -2.36; In 0: -2.32 0.43 -1.55; Zn 64: 0.25 -1.61 -2.34; Zn 48: -0.80 2.81 0.34; O 103: 1.80 -0.44 -2.33; O 157: 0.72 2.72 -1.09; O 131: -2.09 -1.49 1.88; O 134: 2.87 1.20 0.86; O 96: 0.43 -0.03 3.22; In 7: -2.31 0.71 2.19; O 147: 0.24 2.74 1.92; O 76: -0.99 1.14 -3.00; O 99: 0.86 -3.00 1.81; Zn 38: 2.48 2.81 -0.21; Zn 62: 1.13 -1.77 3.53; Zn 61: 2.63 -3.45 4.35", "about_this_form": ["In r²SCAN this form's highest filled level lies over the conduction edge or within 0.3 eV of it, so in a larger cell the band may take its electrons.", "Its H is bonded as at charge +1, and metals nearby trap the two further electrons. Except in Ga-rich films with no In, such forms nearly always lie over their site's form at +1 in HSE06, even with the Fermi level at the conduction edge.", "The film doesn't go back once this defect is undone, so its changes include a lasting rearrangement."], "atoms": [{"line": "O 1s of atom 90", "is": "a hydroxyl's O", "neighbours_(and_how_many_O_each_metal_has)": "Zn at 2.08 Å (4 O), Zn at 2.13 Å (5 O), Zn at 2.16 Å (5 O); H at 0.978 Å", "from_the_defect_Å": 0.98, "in_the_perfect_film": "Ga at 1.88 Å (4 O), Zn at 1.92 Å (4 O), Zn at 1.94 Å (4 O), In at 2.53 Å (6 O)", "moved_from_there_Å": 2.73, "initial-state_shift_in_r²SCAN_eV": 0.16, "of_which_the_change_from_the_perfect_film_eV": -0.15, "shift_with_the_hole_eV": {"r²SCAN": 0.79, "LAK": 0.92, "HSE06": 0.78}}, {"line": "Zn 2p of atom 62", "is": "a metal with a share of the trapped electrons", "neighbours": "O at 1.91, 2.12 and 2.13 Å; nearest metal Zn at 2.39 Å", "from_the_defect_Å": 4.11, "in_the_perfect_film": "O at 1.87, 1.94, 2.05 and 2.11 Å; nearest metal Zn at 2.82 Å", "moved_from_there_Å": 0.4, "s_electrons_gained_in_r²SCAN": 0.08, "initial-state_shift_in_r²SCAN_eV": 1.03, "of_which_the_change_from_the_perfect_film_eV": 0.86, "shift_with_the_hole_eV": {"r²SCAN": 0.35, "LAK": 0.31, "HSE06": 0.33}}, {"line": "Zn 2p of atom 61", "is": "a metal with a share of the trapped electrons", "neighbours": "O at 1.96, 1.98 and 2.01 Å; nearest metal Zn at 2.39 Å", "from_the_defect_Å": 6.14, "in_the_perfect_film": "O at 1.93, 1.93, 1.98 and 1.99 Å; nearest metal Zn at 2.82 Å", "moved_from_there_Å": 0.21, "s_electrons_gained_in_r²SCAN": 0.06, "initial-state_shift_in_r²SCAN_eV": 0.76, "of_which_the_change_from_the_perfect_film_eV": 1.01, "shift_with_the_hole_eV": {"r²SCAN": 0.06, "LAK": -0.03, "HSE06": 0.02}}], "other_atoms_within_4_Å": {"columns": "the atom (and its neighbours), its distance from the defect in Å, its initial-state shift in r²SCAN, and the change in that from the perfect film, in eV", "rows": ["O 151 (In2Zn, was In2Zn2) 1.87 -0.18 -0.10", "Zn 69 (4 O) 2.29 0.09 -0.22", "Zn 44 (5 O, was 4 O) 2.36 -0.02 -0.21", "O 145 (In2Zn2) 2.42 -0.26 -0.17", "Zn 58 (5 O, was 4 O) 2.76 0.09 -0.20", "Zn 51 (4 O) 2.80 -0.01 0.03", "In 0 (6 O) 2.82 -0.60 -0.12", "Zn 64 (4 O) 2.85 0.19 -0.01", "Zn 48 (4 O) 2.95 -0.28 -0.05", "O 103 (Zn4) 2.98 0.40 -0.15", "O 157 (InZn3) 3.01 0.19 0.16", "O 131 (In3Zn) 3.18 0.33 -0.05", "O 134 (InZn3, was Zn3) 3.23 0.16 -0.03", "O 96 (GaZn2, was Zn3) 3.25 -0.02 0.69", "In 7 (5 O, was 6 O) 3.26 0.20 0.06", "O 147 (Zn3) 3.35 -0.61 0.15", "O 76 (In2Zn) 3.36 -0.79 0.03", "O 99 (GaZn3) 3.61 0.55 -0.33", "Zn 38 (4 O) 3.75 0.17 0.09"]}, "initial-state_shifts_in_r²SCAN_of_the_cell's_89_O_other_than_a_hydroxyl's": {"mean_change_from_the_perfect_film_of_the_10_within_4_Å_eV": 0.02, "greatest_eV": {"here": 0.93, "at_the_same_sites_in_the_perfect_film": 0.88}, "number_over_+0.8_eV": {"here": 1, "at_the_same_sites_in_the_perfect_film": 2}}, "rough_addition_to_the_shifts_beside_the_defect_if_it_were_alone,_with_no_background_or_free_carriers,_as_a_point_charge_in_the_film's_calculated_static_permittivity_eV": -0.2, "mean_seconds_for_one_hole_on_16_vCPUs,_with_the_last_two_starting_from_r²SCAN's_orbitals": {"the start in PBEsol": 214, "r²SCAN": 386, "LAK": 578, "HSE06": 2646}, "run_times": ["r²SCAN ground state, with core levels and field gradients, in VASP, 2 runs (162 to 163 atoms): 449 to 588 s each on 16 vCPUs (AMD EPYC).", "single points with a core hole in r²SCAN, then LAK, then HSE06, in VASP, 3 runs (163 atoms): 3,539 to 4,167 s each on 16 vCPUs (AMD EPYC, Intel Xeon).", "LAK ground state, with core levels and field gradients, in VASP (163 atoms): 614 s on 16 vCPUs (Intel Xeon).", "HSE06 ground state, with core levels and field gradients, in VASP (163 atoms): 3,709 s on 16 vCPUs (AMD EPYC)."]}